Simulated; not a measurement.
{"formula": "K2AgIn3F12", "space_group": "R-3m", "property": "refractive index and optical absorption", "method": {"name": "r²SCAN by independent particles, moved to HSE06's gap, without excitons, local fields, phonons or spin–orbit coupling", "program": "dft", "known_error": "In our tests on 54 crystals with direct gaps over 1.2 eV, it missed the refractive index measured below the gap by 3% on average, while Abbe numbers were about a quarter too high, and absorption near the edge was often only half the measured."}, "notes": ["The onsets rest on HSE06's gap, which is too narrow in such halides, and leave out excitons, which lower a real edge and so take back part of that error. In our tests on five, that gap lay from 1.5 eV under the measured edge of absorption to 0.3 above it.", "The remaining notes are on the crystal's structure and ground state.", "r²SCAN puts Cu's and Ag's filled d levels too high, so such a compound's gap is typically 1 to 2 eV too narrow, and can close."], "caution": "Some of these results are doubtful; see the notes after them.", "structure": {"cell": {"a": 7.941, "c": 17.181}, "sites": [["K", "6c", 0, 0, 0.3723], ["Ag", "3a", 0, 0, 0], ["In", "9d", 0.5, 0, 0.5], ["F", "18h", 0.1306, 0.8694, 0.157], ["F", "18h", 0.1554, 0.8446, 0.716]], "relaxed_in": "r²SCAN", "starting_structure": "a calculated one from the Alexandria database"}, "values": {"refractive_index_at_long_wavelengths": 1.44, "electronic_permittivity": 2.07, "refractive_index_at_589_nm": 1.45, "refractive_index_at_589_nm_by_polarisation": {"across c": 1.44, "along c": 1.46}, "birefringence_at_long_wavelengths": 0.018, "birefringence_at_589_nm": 0.019, "abbe_number": 68, "onset_of_direct_absorption_at_1_per_μm_eV": 5.54, "onset_above_band_gap_eV": 1.12, "onset_of_direct_absorption_at_10_per_μm_eV": 7.32, "direct_absorption_at_589_nm_per_μm": 0, "efficiency_of_an_ideal_solar_cell_0.5_μm_thick_by_direct_absorption_percent": 0.0}, "ground_state": {"method": "r²SCAN", "program": "dft", "energy_above_hull_meV_per_atom": 63, "magnetic_order": "none"}, "notes_on_the_results": {"notes": ["Every transition is moved up by 1.47 eV, which makes the least direct gap 4.41 eV, as in HSE06. That is also its band gap.", "The transition across r²SCAN's least direct gap, at Γ, is forbidden or nearly so: its Kane energy 2|p|²/m is under 0.01 eV. The first transition at that point whose mean Kane energy is 1 eV or more lies 2.18 eV higher.", "Direct absorption that is under 1 per μm, but can still matter in a thick piece, begins at the least direct gap of 4.41 eV.", "Some polarisation reaches 1 per μm at 5.49 eV, but from 5.87 to 6.23 eV none does, and only at 6.31 eV do they all. By axis, it is first reached at 5.49 eV across c and 6.24 eV along c. In between, the strongest absorption falls back to 0.50 per μm, at 6.10 eV.", "Up to 11 eV, the mean ε₂, smoothed by 0.1 eV, has peaks of 0.92 at 8.5 eV and 1.1 at 10.5 eV.", "Spin–orbit coupling, which is left out, narrows the least direct gap by 0.16 eV, and may move the onsets by as much.", "A weaker band lies below the main absorption, and the onset at 1 per μm may be either's."]}, "run_times": {"this_property": ["HSE06 single point with band energies (18 atoms, 3×3×3 k-mesh, bands at 3 k-points): 18 s on 16 vCPUs (Intel Xeon).", "r²SCAN single point with independent-particle optics (18 atoms, 4×4×4 k-mesh, 143 bands, k·p interpolation between the k-points): 36 s on 4 vCPUs (Intel Xeon).", "r²SCAN single point with independent-particle optics (18 atoms, 4×4×4 k-mesh, 1 k-point for the optics, 31 empty bands): 15 s on 4 vCPUs (Intel Xeon).", "Together these used 8.2 vCPU-minutes."]}}